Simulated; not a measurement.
{"formula": "Ba2V2O7", "space_group": "P-1", "property": "dielectric response", "method": {"name": "r²SCAN perturbation theory, at 0 K", "program": "dft", "known_error": "In our tests against measurements, in r²SCAN, electronic permittivities under 5, in transition metals' compounds, were typically 10% off (4 crystals), and static ones under 20 were 4% off (85, mostly measured at room temperature)."}, "notes": ["The indices and the reflectance, at normal incidence, hold well below the gap and above the vibrations, and the polarisability is by Clausius and Mossotti's relation. A single permittivity is a mean over directions, and the single index and the reflectance follow from the mean electronic permittivity. The principal indices are listed lowest first, and the birefringence is their spread.", "Tensors have x along a and y in the plane of a and b, and a Born tensor is that of the atom at its site's listed position, with a row for each direction of the field. An element's sites are numbered in the structure's order.", "The listed frequencies are harmonic, at Γ and transverse, with each degenerate set given once. Stability away from Γ wasn't calculated.", "The remaining notes are on the crystal's structure and ground state.", "A crystal with this formula and space group has been made, but this one began from another, predicted structure, and needn't have the same arrangement of atoms.", "In our tests on thirteen oxides of pentavalent V, the gap in r²SCAN was from 13% narrower than the measured one to 30% wider, and more often wider."], "caution": "The crystal's structure or ground state is in some doubt; see the notes after the results.", "values": {"static_permittivity": 14.3, "electronic_permittivity": 3.67, "ionic_permittivity": 10.7, "refractive_index": 1.92, "principal_refractive_indices": [1.853, 1.9, 1.991], "birefringence": 0.138, "reflectance_below_the_gap": 0.099, "electronic_polarisability_Å3_per_formula_unit": 19.9, "static_permittivity_tensor": [[18.8, -1.8, -2.4], [-1.8, 13.6, 1.2], [-2.4, 1.2, 10.7]], "electronic_permittivity_tensor": [[3.79, -0.12, -0.19], [-0.12, 3.68, 0.08], [-0.19, 0.08, 3.53]], "born_charges_e": [{"site": "Ba1", "mean": 2.94, "tensor": [[2.81, 0.01, 0.06], [-0.16, 3.24, -0.04], [0.31, -0.07, 2.76]]}, {"site": "Ba2", "mean": 2.95, "tensor": [[3.09, 0.15, 0.12], [0.25, 2.79, 0.01], [-0.02, -0.22, 2.98]]}, {"site": "V1", "mean": 4.23, "tensor": [[5.12, -0.55, -1.04], [-0.8, 3.97, 0.2], [-1.38, 0.56, 3.59]]}, {"site": "V2", "mean": 3.6, "tensor": [[3.62, -0.54, -0.29], [-0.18, 3.77, 0.21], [-0.05, 0.09, 3.42]]}, {"site": "O1", "mean": -2.11, "tensor": [[-2.54, 0.9, 0.84], [0.93, -1.35, 0.05], [0.78, 0.06, -2.45]]}, {"site": "O2", "mean": -1.86, "tensor": [[-1.44, -0.65, 0.94], [-0.58, -1.69, 0.67], [0.71, 0.69, -2.44]]}, {"site": "O3", "mean": -1.86, "tensor": [[-2.54, 0.95, -0.92], [0.92, -1.37, 0.49], [-0.94, 0.5, -1.66]]}, {"site": "O4", "mean": -1.71, "tensor": [[-1.13, -0.28, -0.55], [-0.47, -2.11, -1.0], [-0.65, -1.02, -1.9]]}, {"site": "O5", "mean": -2.0, "tensor": [[-2.43, -0.84, 0.57], [-0.55, -2.56, 0.81], [0.76, 0.8, -1.01]]}, {"site": "O6", "mean": -1.96, "tensor": [[-1.71, -0.79, -0.43], [-0.99, -2.52, -0.66], [-0.42, -0.57, -1.67]]}, {"site": "O7", "mean": -2.21, "tensor": [[-2.85, 1.62, 0.69], [1.62, -2.16, -0.76], [0.9, -0.81, -1.62]]}], "infrared_active_frequencies_cm-1": [39, 79, 82, 97, 99, 122, 142, 151, 170, 171, 182, 198, 232, 276, 300, 333, 345, 365, 377, 394, 403, 448, 519, 634, 756, 790, 819, 854, 873, 925], "permittivity_that_each_adds": [1.0, 0.17, 0.73, 0.98, 0.9, 1.11, 0.59, 1.14, 0.16, 0.65, 0.26, 0.21, 0.75, 0.33, 0.2, 0.02, 0.02, 0.1, 0.0, 0.02, 0.01, 0.13, 0.3, 0.25, 0.1, 0.21, 0.15, 0.04, 0.06, 0.08], "other_optical_frequencies_cm-1": [44, 53, 73, 81, 91, 96, 114, 131, 134, 160, 164, 178, 185, 211, 237, 246, 266, 310, 321, 356, 370, 389, 407, 413, 441, 516, 667, 748, 799, 830, 855, 861, 942], "highest_polar_longitudinal_frequency_cm-1": 974}, "structure": {"cell": {"a": 7.105, "b": 7.378, "c": 7.632, "alpha": 89.06, "beta": 63.13, "gamma": 84.05}, "sites": [["Ba", "2i", 0.1986, 0.4334, 0.2257], ["Ba", "2i", 0.2591, 0.8558, 0.8059], ["V", "2i", 0.2126, 0.947, 0.3433], ["V", "2i", 0.3324, 0.339, 0.7347], ["O", "2i", 0.0357, 0.8978, 0.6071], ["O", "2i", 0.1516, 0.2315, 0.9286], ["O", "2i", 0.2174, 0.4335, 0.5983], ["O", "2i", 0.2221, 0.7986, 0.1799], ["O", "2i", 0.3699, 0.1104, 0.2334], ["O", "2i", 0.3984, 0.5082, 0.8406], ["O", "2i", 0.4453, 0.8187, 0.4017]], "relaxed_in": "r²SCAN", "starting_structure": "a guess, made by putting other elements into another crystal's structure, and relaxing or resizing it with learned potentials"}, "ground_state": {"method": "r²SCAN", "program": "dft", "energy_above_hull_meV_per_atom": 48, "magnetic_order": "none"}, "notes_on_the_results": {"notes": ["Of the 10.7 that the ions add to the mean permittivity, 1.14 comes from the vibration at 151 cm⁻¹ (kinetic energy 54% O, 25% V and 22% Ba), 1.11 from that at 122 cm⁻¹ (40% O, 39% Ba and 22% V) and 1.00 from that at 39 cm⁻¹ (76% Ba and 17% O). The polar vibrations' mean frequency, weighted by what each adds and taken over inverse squares, is 94 cm⁻¹.", "The lowest optical vibration's kinetic energy is 76% Ba and 17% O, and the highest one's 79% O and 21% V.", "The structure's symmetry forbids piezoelectricity.", "The remaining notes are on the crystal's structure and ground state.", "The crystal lies 48 meV per atom above another structure of this formula, one from the Materials Project in space group P-1 too but with its atoms arranged differently."]}, "run_times": {"this_property": ["r²SCAN DFPT Γ-point phonons, permittivity and Born charges with their ground state (22 atoms, 36 k-points, further k-points of its own for the field's response): 59 s on 16 vCPUs (AMD EPYC)."]}}